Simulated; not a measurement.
{"formula": "RbBr6Cl", "space_group": "P1", "property": "refractive index and optical absorption", "method": {"name": "r²SCAN+rVV10 by independent particles, moved to HSE06's gap, without excitons, local fields, phonons or spin–orbit coupling", "program": "dft", "known_error": "In our tests on 54 crystals with direct gaps over 1.2 eV, it missed the refractive index measured below the gap by 3% on average, while Abbe numbers were about a quarter too high, and absorption near the edge was often only half the measured."}, "notes": ["Local fields, which are strong in a molecule or a molecular ion, would lower the index most along its bonds, and can halve the birefringence.", "The onsets share the error of HSE06's gap. In our tests on 150 semiconductors to which it gave 1 to 4 eV, HSE06 missed the measured gap by 0.3 eV on average, and was up to about 1 eV too narrow in ionic ones.", "Coordinates of k are in the reciprocal axes of the conventional cell.", "The remaining notes are on the crystal's structure and ground state.", "The gap of a halide in r²SCAN+rVV10 is typically 25 to 35% too narrow, by our tests."], "caution": "Some of these results are doubtful; see the notes after them.", "values": {"refractive_index_at_long_wavelengths": 2.08, "electronic_permittivity": 4.49, "refractive_index_at_589_nm": 2.25, "refractive_index_at_589_nm_by_polarisation": {"at 5° from c": 1.59, "at 37° from a": 2.24, "at 54° from a": 2.91}, "birefringence_at_long_wavelengths": 1.008, "birefringence_at_589_nm": 1.321, "abbe_number": 7.4, "onset_of_direct_absorption_at_1_per_μm_eV": 3.07, "onset_above_band_gap_eV": 0.05, "onset_of_direct_absorption_at_10_per_μm_eV": 3.26, "direct_absorption_at_589_nm_per_μm": 0, "efficiency_of_an_ideal_solar_cell_0.5_μm_thick_by_direct_absorption_percent": 3.8}, "structure": {"cell": {"a": 5.759, "b": 7.668, "c": 7.479, "alpha": 113.29, "beta": 90.96, "gamma": 106.7}, "sites": [["Rb", "1a", 0, 0, 0], ["Br", "1a", 0.2835, 0.742, 0.1617], ["Br", "1a", 0.8702, 0.5266, 1.0246], ["Br", "1a", 0.4868, -0.0316, 0.7226], ["Br", "1a", 0.5722, 0.642, 0.5781], ["Br", "1a", 0.6679, 1.1828, 0.3574], ["Br", "1a", 1.0907, 0.3982, 0.4654], ["Cl", "1a", 0.4091, 0.2932, 0.8657]], "relaxed_in": "r²SCAN+rVV10", "starting_structure": "a calculated one from the Open Quantum Materials Database"}, "ground_state": {"method": "r²SCAN+rVV10", "program": "dft", "energy_above_hull_meV_per_atom": 59, "magnetic_order": "none"}, "notes_on_the_results": {"notes": ["Every transition is moved up by 0.89 eV, which makes the least direct gap 3.03 eV, as in HSE06. That is also its band gap.", "The transition across r²SCAN+rVV10's least direct gap, at a point near k = (0.3, 0.3, −0.05), is weak: its Kane energy 2|p|²/m is 0.05 eV, as a mean over polarisations. The first transition at that point whose mean Kane energy is 1 eV or more lies 0.71 eV higher.", "Some polarisation reaches 1 per μm at 3.04 eV, and at 3.56 eV all of them do, a spread of 0.52 eV. The first polarisation lies at 48° from a and the last at 7° from c, 81° apart.", "Up to 10 eV, the mean ε₂, smoothed by 0.1 eV, has peaks of 9.8 at 3.8 eV, 11 at 4.6 eV and 0.95 at 7.4 eV.", "The mean indices, the absorption, its onsets and the efficiency are from n and k averaged over the three principal polarisations, whose permittivities are the eigenvalues of the complex tensor. The electronic permittivity is the mean of those eigenvalues in the static limit, and so needn't be the mean index squared.", "Sunlight (AM1.5G) offers 1.7 mA/cm² above the band gap of 3.03 eV, of which a film 500 nm thick on a mirror, with no reflection at its front, absorbs 1.5. With only the radiative loss of a perfect absorber with that gap, a film's efficiency would be 3.8%.", "At photon energies where a polarisation has a negative ε₁ and an ε₂ under 0.05, it reflects light and hardly absorbs it, so its k counts as zero in the absorption, the onsets and the efficiency.", "Spin–orbit coupling, which is left out, narrows the band gap by 0.08 eV, and may move the onsets by as much.", "The remaining notes are on the crystal's structure and ground state.", "The crystal's relaxation moved far from the starting structure."]}, "run_times": {"this_property": ["HSE06 single point with band energies (8 atoms, 36 k-points, bands at 10 k-points): 42 s on 16 vCPUs (Intel Xeon).", "r²SCAN+rVV10 single point with independent-particle optics (8 atoms, 64 k-points, 79 bands, k·p interpolation between the k-points): 71 s on 4 vCPUs (Intel Xeon).", "r²SCAN+rVV10 single point with independent-particle optics (8 atoms, 64 k-points, 1 k-point for the optics, 17 empty bands): 56 s on 4 vCPUs (Intel Xeon).", "Together these used 20 vCPU-minutes."]}}